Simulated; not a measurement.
{"formula": "Sc2Ir2Ga3", "space_group": "C2/m", "property": "Bader charges", "method": {"name": "r²SCAN, with Bader's analysis of the density", "program": "our DFT code", "known_error": "In our tests on over 100 crystals, our DFT code's and VASP's mean charges of an element differed by 0.01 e in the median, and by about 0.3 e at most, in perchlorates, where our DFT code's match a calculation with all the electrons."}, "notes": ["Sites are numbered by element in the order of the structure's list, and are given only where an element's atoms differ by 0.05 e or more.", "A Bader charge is not an oxidation state: in a salt it's usually smaller, and in an alloy it also counts how the atoms share the space.", "Our own script averages the atoms' charges, and gives any maximum of the density on a bond between two like atoms of a non-metal or metalloid to those atoms.", "Electrons between the atoms, as in an electride, count as an atom's unless the density has a maximum there.", "The values leave out spin–orbit coupling."], "structure": {"cell": {"a": 9.414, "b": 4.106, "c": 6.583, "beta": 111.03}, "sites": [["Sc", "4i", 0.3452, 0, 0.2189], ["Ir", "4i", 0.3611, 0, 0.7999], ["Ga", "2a", 0, 0, 0], ["Ga", "4i", 0.1269, 0, 0.4512]], "relaxed_in": "r²SCAN", "starting_structure": "a calculated one from the Alexandria database"}, "values": {"mean_charges_e": {"Sc": 1.63, "Ir": -1.79, "Ga": 0.11}, "charges_of_unlike_sites_e": {"Ga1": 0.33, "Ga2": 0.0}, "mean_basin_volumes_Å3": {"Sc": 11.0, "Ir": 24.7, "Ga": 15.8}}, "ground_state": {"method": "r²SCAN", "program": "our DFT code", "energy_above_hull_meV_per_atom": 35, "magnetic_order": "none"}, "run_times": {"this_property": ["Our DFT code, r²SCAN single point with Bader charges (7 atoms, 800 k-points): 15 s on 16 vCPUs (AMD EPYC)."]}}